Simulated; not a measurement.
{"formula": "CsPdHCl6", "space_group": "P-1", "property": "band gap", "method": {"name": "HSE06, without phonons or spin–orbit coupling, but for the values that name the coupling", "program": "dft", "known_error": "We have no test on such crystals, and in our tests on nine compounds of Pd, Pt or Ir without moments, none an oxide, fluoride or chloride, HSE06 missed the measured gap by 0.3 eV on average, either way."}, "notes": ["HSE06's band edges were sought on its k-mesh, at points where the ground state's bands lie at or near their edges, and where its own levels pointed to a narrower gap. So a place that symmetry doesn't fix is usually taken from those bands, and is only rough.", "Coordinates of k are in the reciprocal axes of the conventional cell."], "caution": "The crystal's structure or ground state is in some doubt; see the notes after the results.", "structure": {"cell": {"a": 5.938, "b": 6.181, "c": 6.386, "alpha": 77.5, "beta": 77.07, "gamma": 92.42}, "sites": [["Cs", "1a", 0, 0, 0], ["Pd", "1h", 0.5, 0.5, 0.5], ["H", "1g", 0, 0.5, 0.5], ["Cl", "2i", 0.2732, 0.5528, 0.8291], ["Cl", "2i", 0.1736, 0.3313, 0.4314], ["Cl", "2i", 0.42, 0.8431, 0.3101]], "relaxed_in": "r²SCAN+rVV10", "starting_structure": "a calculated one from the Alexandria database"}, "values": {"band_gap_eV": 2.25, "gap_type": "indirect", "valence_top_at": "zone-boundary point k = (0, 0.5, 0)", "conduction_bottom_at": "near k = (0.35, −0.43, 0.35)", "least_direct_gap_eV": 2.29, "least_direct_gap_at": "near k = (0.33, −0.43, 0.24)", "band_gap_with_spin_orbit_eV": 2.25}, "ground_state": {"method": "r²SCAN+rVV10", "program": "dft", "energy_above_hull_meV_per_atom": 45, "band_gap_eV": 1.26, "magnetic_order": "none"}, "notes_on_the_results": {"notes": ["Spin–orbit coupling doesn't change the gap in r²SCAN on this structure, and so is taken not to change HSE06's.", "The remaining notes are on the crystal's structure and ground state.", "The crystal's relaxation moved far from the starting structure."]}, "run_times": {"this_property": ["HSE06 single point with band energies (9 atoms, 75 k-points, bands at 10 k-points): 29 s on 16 vCPUs (Intel Xeon).", "r²SCAN single point (9 atoms, 48 k-points): 7 s on 4 vCPUs (AMD EPYC).", "r²SCAN single point (9 atoms, 180 k-points): 11 s on 16 vCPUs (Intel Xeon).", "r²SCAN single point with band energies (9 atoms, 48 k-points, bands at 181 k-points): 8 s on 16 vCPUs (Intel Xeon).", "r²SCAN single point with band energies, 2 runs (9 atoms, 48 k-points): 18 s (bands at 53 k-points) and 19 s (bands at 30 k-points) on 4 vCPUs (Intel Xeon).", "r²SCAN+SOC single point with band energies (9 atoms, 48 k-points, with a search for the band edges over many further k-points): 15 s on 16 vCPUs (Intel Xeon).", "Together these used 20 vCPU-minutes.", "Of these, the runs added for a study of the band edges with spin–orbit coupling (methods run: r²SCAN, r²SCAN+SOC) used 12 vCPU-minutes.", "A calculation may also rest on runs that weren't added for it."]}}